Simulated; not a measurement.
{"formula": "ScIrPtZn", "space_group": "F-43m", "property": "Mössbauer parameters", "of": {"nucleus": "193Ir"}, "method": {"name": "r²SCAN", "program": "dft", "known_error": "In our tests its isomer shifts missed 7 measured ones by 0.12 mm/s on average, of a range of 2.5, but none was in an alloy."}, "notes": ["The parameters are for atoms at rest. They are calculated with harder PAW data than usual. Velocities are for the γ ray of 73 keV.", "The isomer shift is against Ir metal, from the density at the nucleus by a straight line that is fitted to the measured shifts of 7 sites. So few sites make the known error itself unsure, and five of them are complex ions, which we calculated in salts of our own choice.", "The values leave out spin–orbit coupling."], "caution": "The crystal's structure or ground state is in some doubt; see the notes after the results.", "structure": {"cell": {"a": 6.254}, "sites": [["Sc", "4a", 0, 0, 0], ["Ir", "4c", 0.25, 0.25, 0.25], ["Pt", "4d", 0.75, 0.75, 0.75], ["Zn", "4b", 0.5, 0.5, 0.5]], "relaxed_in": "r²SCAN", "starting_structure": "a calculated one from the Alexandria database"}, "values": {"sites": {"Ir": {"isomer_shift_mm_per_s": -0.2, "quadrupole_splitting_mm_per_s": 0}}}, "ground_state": {"method": "r²SCAN", "program": "dft", "energy_above_hull_meV_per_atom": 53, "magnetic_order": "none"}, "notes_on_the_results": {"notes": ["By Löwdin's projections, Ir's d orbitals hold 8.32 electrons. These counts move charge from anions to cations, so they compare only between sites with like neighbours, and to about 0.03 electron.", "The remaining notes are on the crystal's structure and ground state.", "The crystal lies 53 meV per atom above another structure of this formula, one from Alexandria in space group Pmmm."]}, "run_times": {"this_property": ["r²SCAN single point with electric field gradients, 2 runs (4 atoms, 800 eV cutoff): 81 s (19×19×19 k-mesh) and 2.7 min (25×25×25 k-mesh) on 4 vCPUs (Intel Xeon).", "r²SCAN single point (4 atoms, 15×15×15 k-mesh): 20 s on 4 vCPUs (Intel Xeon).", "Together these used 17 vCPU-minutes."]}}